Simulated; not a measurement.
{"formula": "U2Pt2In", "space_group": "P4/mbm", "property": "a calculation that gave no result", "of": {"calculation": "a slab", "settings": {"faces": 3, "most_electrons": 2100, "hybrid_electrons": 1200, "states": true, "thickness": 12, "hybrid": false}, "face": "(1 1 0)", "cut": "2 of 3"}, "method": {"name": "a slab, for the crystal as relaxed in r²SCAN", "program": "dft"}, "notes": ["The remaining notes are on the crystal's structure and ground state.", "A partly filled 5f shell has several states in r²SCAN, and a calculation can end in one that is up to 0.1 eV per atom above the lowest, with another gap and another ranking of the magnetic orders. In our tests, r²SCAN's volumes for metals with moments on uranium ran from 4% too small to 7% too large.", "DFT can miss strong correlation in the 5f bands of uranium, so the real states at the Fermi level may be quite different.", "r²SCAN can give a metal moments that are too large, or that the real one lacks, and can choose the wrong order."], "caution": "Some of these results are doubtful; see the notes after them.", "structure": {"cell": {"a": 7.784, "c": 3.733}, "sites": [["U", "4g", 0.1721, 0.6721, 0], ["Pt", "4h", 0.3689, 0.8689, 0.5], ["In", "2b", 0, 0, 0.5]], "relaxed_in": "r²SCAN", "starting_structure": "a calculated one from the Materials Project"}, "ground_state": {"method": "r²SCAN", "program": "dft", "energy_above_hull_meV_per_atom": 0, "magnetic_order": "antiferromagnetic"}, "notes_on_the_results": {"notes": ["Those differ slightly, which adds to the error of any difference between the runs, and can by itself fail a check.", "The slab of (1 1 0) gave no values. A run needed more time or memory than it was given.", "The remaining notes are on the crystal's structure and ground state.", "The ground state's moments on uranium are the spins alone, without the orbital moments that spin–orbit coupling brings. The real moments on uranium, and their order, may be quite different, and in many such metals they vanish.", "In its magnetic order, a distortion shifts atoms by up to 0.01 Å, which is averaged out in the structure that is given."]}, "run_times": {"this_calculation": ["The learned potential PET-OMat, first guess at the structure, which DFT may not use (20 atoms): 7 s on 4 vCPUs (AMD EPYC).", "The learned potential PET-OMat, screening and relaxations of candidate slabs, 3 runs (at most 96 atoms): from 84 s (1 face) to 3.2 min (8 faces) on 16 vCPUs (AMD EPYC), summing to 6.3 min.", "r²SCAN relaxation in a fixed cell, 2 runs (40 atoms, 20 k-points, spin-polarised, cell with vacuum, 6 steps): 10 to 11 min each on 16 vCPUs (AMD EPYC).", "r²SCAN single point, 4 runs (spin-polarised): from 4.7 min (20 atoms, 546 k-points) to 12 min (40 atoms, 40 k-points, cell with vacuum) on 16 vCPUs (AMD EPYC), summing to 31 min.", "r²SCAN relaxation in a fixed cell, with its SCF unconverged, 4 runs (40 atoms, spin-polarised, cell with vacuum): from 16 min (25 k-points) to 71 min (20 k-points) on 16 vCPUs, summing to 2.9 h.", "r²SCAN relaxation in a fixed cell, with its SCF unconverged, 2 runs (80 atoms, 15 k-points, spin-polarised, cell with vacuum): 18 to 34 min each on 32 vCPUs (AMD EPYC).", "r²SCAN relaxation in a fixed cell, unfinished (40 atoms, 25 k-points, spin-polarised, cell with vacuum): 5.0 h on 32 vCPUs (AMD EPYC).", "r²SCAN relaxation in a fixed cell, out of memory, 2 runs (spin-polarised, cell with vacuum): 3 s (40 atoms, 20 k-points) and 5 s (80 atoms, 15 k-points) on 32 vCPUs (AMD EPYC).", "r²SCAN relaxation in a fixed cell (40 atoms, 20 k-points, spin-polarised, cell with vacuum, 5 steps): 3.8 h on 32 vCPUs (Intel Xeon).", "r²SCAN single point, with its SCF unconverged (40 atoms, 40 k-points, spin-polarised, cell with vacuum): 71 min on 16 vCPUs (AMD EPYC).", "r²SCAN single point (40 atoms, 40 k-points, spin-polarised, cell with vacuum): 2.9 h on 32 vCPUs (Intel Xeon).", "Together these used 483 vCPU-hours."]}}